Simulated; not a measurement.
{"formula": "MgCuAs2", "space_group": "Fmmm", "property": "orbital make-up of the electronic states", "method": {"name": "r²SCAN, with Löwdin's projections of the states", "program": "our DFT code", "known_error": "In our tests on 61 crystals, our DFT code and VASP agreed within 0.05 eV on a centre and 1 point on a share nine times in ten, but another choice of orbitals often changes a share by 10 to 60% of itself, and typically moves a centre by 0.1 eV, or by 0.3 for an early metal's d and 0.7 for a metal's p."}, "notes": ["Our DFT code projects the states on free atoms' orbitals, made orthogonal by Löwdin's method, and our own script averages over energy, so counts and shares are approximate.", "A shell's centre is the mean energy of the middle 80% of its filled states, over all its element's atoms, and its marks are the means around their 10% and 90% points. Its count includes its share of the bonds, so a formally empty shell has one too.", "Energies are from the Fermi level, and states are counted down to −12 eV, or −17 for As 4s and As 4p. A shell may have gaps between its marks, so its centre is a mean and needn't be a level. Weight in a distant band can pull a mark far out, and the centre too.", "Densities of states are of both spins, and are converged to about 5%, except beside narrow peaks and in dips. Those at the Fermi level are averaged over about 0.1 eV, so beside a steep edge they take in its tail.", "The rest of the states lies in shells that aren't named, such as most elements' outer s, or in no orbital, as between the atoms. Most metals' empty p shells aren't projected on, so their neighbours' counts and shares take in part of that weight."], "structure": {"cell": {"a": 5.319, "b": 5.638, "c": 19.252}, "sites": [["Mg", "8i", 0, 0, 0.1336], ["Cu", "8f", 0.25, 0.25, 0.25], ["As", "8h", 0, 0.2149, 0], ["As", "8i", 0, 0, 0.3329]], "relaxed_in": "r²SCAN", "starting_structure": "a calculated one from the Alexandria database"}, "values": {"filled_shells": {"Cu 3d": {"electrons_per_atom": 9.8, "centre_eV": -3.16, "lower_mark_eV": -4.4, "upper_mark_eV": -1.8}, "As 4s": {"electrons_per_atom": 1.8, "centre_eV": -10.9, "lower_mark_eV": -13.2, "upper_mark_eV": -4.7}, "As 4p": {"electrons_per_atom": 4.0, "centre_eV": -3.34, "lower_mark_eV": -6.7, "upper_mark_eV": -0.7}}, "states_at_the_fermi_level_per_eV_per_atom": 0.37, "mean_states_per_eV_per_atom_in_ranges_from_the_fermi_level": {"−1.5 to 0 eV": 0.48, "−0.3 to 0 eV": 0.33, "0 to 0.3 eV": 0.4, "0 to 1.5 eV": 0.19}, "shares_at_the_fermi_level_percent": {"As 4p": 75, "Cu 3d": 14, "As 4s": 3, "the rest": 8}, "states_at_the_fermi_level_per_eV_per_atom_of_its_element": {"Cu 3d": 0.21, "As 4s": 0.021, "As 4p": 0.56}}, "ground_state": {"method": "r²SCAN", "program": "our DFT code", "energy_above_hull_meV_per_atom": 130, "magnetic_order": "none"}, "notes_on_the_results": {"notes": ["Within 1.5 eV of the Fermi level the density of states, per eV and atom and averaged over about 0.1 eV, is highest (0.67) at the lower end of that range. Within 1.5 eV of the Fermi level it is lowest (0.10) at +0.95 eV."]}, "run_times": {"this_property": ["Our DFT code, r²SCAN single point with density of states (8 atoms, 9×9×9 k-mesh, 17×17×17 k-mesh for the density of states): 29 s on 16 vCPUs (AMD EPYC)."]}}